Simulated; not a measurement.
{"property": "hyperfine couplings of a paramagnetic defect, as ESR and ENDOR would see them", "host": "α-quartz SiO₂", "formula": "SiO2", "defect": "P on a site of O", "symbol": "P_O", "charge": 1, "spin_S": "1", "method": "Every coupling is calculated by DFT, and not measured, in the plane-wave PAW program VASP 6.6.1 (a patched build), with the tensors as in Szász, Hornos, Marsman and Gali (Phys. Rev. B 88, 075202). Each is under its method's name: the screened hybrid HSE06; DD-PBE0, an unscreened hybrid with a share of 1/ε∞ = 0.417 of exact exchange (with ε∞ from r²SCAN in our DFT code); the meta-GGA r²SCAN; or the GGA PBEsol. With less exact exchange a trapped carrier tends to spread further. The cell has 144 sites, on r²SCAN's lattice from our DFT code, with the Γ point alone, a cutoff of 400 eV and the PAW files O, P_GW and Si_GW. The starting structure and the spin came from an earlier search over sites, shapes and spins, in r²SCAN and HSE06 in our DFT code. HSE06 relaxed it at that spin, aiming at forces under 0.05 eV/Å. Each method was then made self-consistent at that one structure and spin, from HSE06's orbitals. The contact term includes VASP's perturbative term for the core's polarisation at O, which VASP finds with a GGA's potential in every method. It leaves out the frozen core's polarisation at P and Si. The calculation is scalar-relativistic, with no spin–orbit coupling, and so has no g shift and no orbital term. It has no vibrations either. Nuclear spins, moments and abundances are from EasySpin's table, after Stone (IAEA INDC(NDS)-0658 and 0650).", "lab_check": "For nuclei other than transition-metal guests' own, the method passed its check against 73 measured couplings of 45 centres: HSE06's median error in a coupling's size was 7%, with 65 within 30%. DD-PBE0's was 7%, r²SCAN's 10% and PBEsol's 19%. HSE06's median error in 16 measured quadrupole couplings' sizes was 8%, and 58 of 71 centres had the point group of their source's model. Signs weren't checked, and many of the measured values were read from abstracts or from others' tables. Another 8 measured centres have no finished calculation.", "known_error": "In tests in HSE06 on a few centres, the largest coupling of the atom with the most spin changed by up to 7% in a cell twice as large (5 centres, in SiC, AlN, Si₃N₄ and HfO₂), by up to 3% with a higher cutoff and finer grids (9 centres), and by under 1% when relaxed further (10). In the first two of those tests, weaker couplings changed by up to 11% and 6%. All of those were at the Γ point. For five more centres in smaller cells of InGaZnO₄, In₂O₃ and ZnO, three of them at a mean-value point, the higher cutoff and finer grids changed none by over 4%. In narrower gaps the spin reaches further, and the errors are larger: for Se⁺ in Si, in PBEsol, 512 sites on a mesh changed the nearest Si's coupling by about 20%, and a weaker one by over a factor of two. Each PAW file was tested on a few small radicals or free ions, against all-electron X2C in PySCF in the same functional, with the coupling's operator by our own code. Each isotope below has VASP's error in a for the worst test with s-like spin, and for the worst with pure p or d spin, whose a comes from polarisation alone, where there was such a test. Those errors are percentages of the all-electron HSE06 value, and a positive one lies on the side away from zero. With p or d spin, much of r²SCAN's and PBEsol's difference from HSE06 in a is this error in the core's treatment, so b and the atoms' spins compare the functionals more fairly. The field gradients weren't tested in that way. Quadrupole couplings of B, Zn, Ga, Ge and In may be somewhat off. Searching 47 defects again, with three times the random moves, found a state that was over 0.1 eV lower at 5 of their 154 stable charges (3%), all in oxides.", "definitions": "Couplings are for H = S·A·I, with the state's whole spin S, and include the sign of the isotope's magnetic moment. The isotropic part a is the contact term. The axial part b is half of the dipolar principal value of largest size, so an axial tensor has a + 2b along its axis and a − b across it. At g = 2, 28.0 MHz splits a line by 1 mT. Vzz is the electric field gradient's principal value of largest size, and η is |Vxx − Vyy|/|Vzz|. In the methods other than HSE06, b and Vzz are from the principal values whose axes lie nearest to HSE06's. An atom's spin is the net spin, in electrons, of all the space that is nearer to it than to any other atom, so a vacancy's is shared among its neighbours. The parts by angular momentum are those within its PAW sphere, which misses much of a diffuse orbital and can take in some of a neighbour's. Places are in Å from the defect's middle. They and the axes are in the Cartesian frame of the primitive cell below. A small v is a vacancy.", "notes": ["Another state, with S = 0, was relaxed too, and in HSE06 lies 0.01 eV below this one, which is too close to tell which is the ground state."], "structure_in_HSE06": {"in_words": "One P lies 0.57 Å from a 2-fold site of O, with 2 Si at 2.21 to 2.23 Å.", "atoms_as_element_x_y_z_spin": ["P 0.00 0.00 0.00 1.55", "Si -1.89 0.84 0.78 0.05", "Si 1.28 1.14 -1.43 0.05"]}, "spin_on_all_atoms_by_element": {"HSE06": {"O": 0.34, "P": 1.55, "Si": 0.11}, "DD-PBE0": {"O": 0.31, "P": 1.58, "Si": 0.1}, "r²SCAN": {"O": 0.38, "P": 1.53, "Si": 0.09}, "PBEsol": {"O": 0.43, "P": 1.46, "Si": 0.11}}, "isotopes": {"³¹P": {"I": "1/2", "γ/2π_MHz/T": 17.251, "natural_abundance_percent": 100.0, "tests_on_radicals": {"with s-like spin": {"all_electron_a_in_HSE06_MHz": 1159, "VASP's_error_percent": {"HSE06": 2, "r²SCAN": -4, "PBEsol": 3}}, "with pure p spin": {"all_electron_a_in_HSE06_MHz": 131, "VASP's_error_percent": {"HSE06": 14, "r²SCAN": -21, "PBEsol": 31}}, "VASP's_error_in_b_in_HSE06_percent": -1}}, "¹⁷O": {"I": "5/2", "γ/2π_MHz/T": -5.774, "Q_barn": -0.0256, "natural_abundance_percent": 0.038, "tests_on_radicals": {"with s-like spin": {"all_electron_a_in_HSE06_MHz": -275, "VASP's_error_percent": {"HSE06": 3, "r²SCAN": 15, "PBEsol": 6}}, "with pure p spin": {"all_electron_a_in_HSE06_MHz": -58.8, "VASP's_error_percent": {"HSE06": 5, "r²SCAN": 69, "PBEsol": 19}}, "VASP's_error_in_b_in_HSE06_percent": 2}}, "²⁹Si": {"I": "1/2", "γ/2π_MHz/T": -8.465, "natural_abundance_percent": 4.6832, "tests_on_radicals": {"with s-like spin": {"all_electron_a_in_HSE06_MHz": -416, "VASP's_error_percent": {"HSE06": 1, "r²SCAN": -5, "PBEsol": 2}}, "with pure p spin": {"all_electron_a_in_HSE06_MHz": -145, "VASP's_error_percent": {"HSE06": 3, "r²SCAN": -15, "PBEsol": 8}}, "VASP's_error_in_b_in_HSE06_percent": -1}}}, "about_the_shells": "No symmetry was imposed on the runs. The approximate point group has those of the crystal's operations that keep the nearby atoms within 0.07 Å (0.2 Å in a flexible network, if its bonds match), and the main spins and their couplings within 15%, in HSE06 or on a mesh if one was run. Spins and tensors are averaged over it, since the supercell and its k-point often have less symmetry than the defect. Where they split like nuclei by more than that, the group found is too low. A shell is the nuclei of one element that lie about as far from the defect's middle and whose principal values match within about 5% of the largest, by symmetry or by chance. Its values are their mean, and its place, neighbours and axis are those of one of them. Only the defect's own atoms, those with the most spin and the most strongly coupled are given, and none that lies nearly as close to the defect's image in the next cell. The values are for one frozen structure, whose spin can be gathered on fewer atoms than ESR finds. A real centre that hops or tunnels between like distortions shows their average, and one on another of the host's sites may differ.", "approximate_point_group": "C1", "shells": [{"nucleus": "³¹P", "count": 1, "role": "the defect's own and the one with the most spin in HSE06", "place_Å": "0.00 0.00 0.00", "neighbours": "2 Si at 2.21 to 2.23 Å", "spin_on_each_atom": {"HSE06": 1.549, "DD-PBE0": 1.582, "r²SCAN": 1.53, "PBEsol": 1.456}, "spin_in_its_sphere_in_HSE06": {"s": 0.06, "p": 0.86, "d": -0.001}, "isotropic_a_MHz": {"HSE06": 463, "DD-PBE0": 523, "r²SCAN": 580, "PBEsol": 417}, "axial_b_MHz": {"HSE06": -147, "DD-PBE0": -149, "r²SCAN": -143, "PBEsol": -137}, "principal_values_in_HSE06_MHz": [645, 574, 170], "axis_of_b_in_HSE06": "0.82 0.06 -0.56"}, {"nucleus": "¹⁷O", "count": 1, "place_Å": "-0.13 -2.83 -0.41", "from_the_nearest_atom_with_the_most_spin_Å": 2.87, "neighbours": "2 Si at 1.62 to 1.63 Å", "spin_on_each_atom": {"HSE06": 0.059, "DD-PBE0": 0.055, "r²SCAN": 0.064, "PBEsol": 0.07}, "spin_in_its_sphere_in_HSE06": {"s": 0.004, "p": 0.037}, "isotropic_a_MHz": {"HSE06": -16.9, "DD-PBE0": -17.4, "r²SCAN": -19.3, "PBEsol": -15.8}, "core's_part_of_a_in_HSE06_MHz": 2.86, "axial_b_MHz": {"HSE06": -4.02, "DD-PBE0": -3.7, "r²SCAN": -4.52, "PBEsol": -4.64}, "principal_values_in_HSE06_MHz": [-24.9, -12.9, -12.8], "axis_of_b_in_HSE06": "0.05 0.99 0.10", "quadrupole_coupling_eQVzz/h_MHz": {"HSE06": -4.92, "DD-PBE0": -5.05, "r²SCAN": -4.65, "PBEsol": -4.58}, "η_in_HSE06": 0.46}, {"nucleus": "¹⁷O", "count": 1, "place_Å": "0.48 2.47 -1.80", "from_the_nearest_atom_with_the_most_spin_Å": 3.09, "neighbours": "2 Si at 1.59 to 1.64 Å", "spin_on_each_atom": {"HSE06": 0.047, "DD-PBE0": 0.042, "r²SCAN": 0.052, "PBEsol": 0.058}, "spin_in_its_sphere_in_HSE06": {"s": 0.002, "p": 0.035}, "isotropic_a_MHz": {"HSE06": -9.48, "DD-PBE0": -10.1, "r²SCAN": -10.6, "PBEsol": -8.39}, "core's_part_of_a_in_HSE06_MHz": 2.92, "axial_b_MHz": {"HSE06": -3.64, "DD-PBE0": -3.3, "r²SCAN": -4.14, "PBEsol": -4.25}, "principal_values_in_HSE06_MHz": [-16.8, -6.07, -5.6], "axis_of_b_in_HSE06": "0.44 0.67 -0.60", "quadrupole_coupling_eQVzz/h_MHz": {"HSE06": -5.22, "DD-PBE0": -5.35, "r²SCAN": -4.93, "PBEsol": -4.86}, "η_in_HSE06": 0.02}, {"nucleus": "¹⁷O", "count": 1, "place_Å": "-2.61 1.43 -0.51", "from_the_nearest_atom_with_the_most_spin_Å": 3.02, "neighbours": "2 Si at 1.60 to 1.63 Å", "spin_on_each_atom": {"HSE06": 0.039, "DD-PBE0": 0.035, "r²SCAN": 0.043, "PBEsol": 0.048}, "spin_in_its_sphere_in_HSE06": {"s": 0.003, "p": 0.028}, "isotropic_a_MHz": {"HSE06": -10.9, "DD-PBE0": -11.3, "r²SCAN": -11.9, "PBEsol": -10.1}, "core's_part_of_a_in_HSE06_MHz": 2.19, "axial_b_MHz": {"HSE06": -2.84, "DD-PBE0": -2.59, "r²SCAN": -3.23, "PBEsol": -3.31}, "principal_values_in_HSE06_MHz": [-16.6, -8.33, -7.79], "axis_of_b_in_HSE06": "0.85 -0.49 -0.17", "quadrupole_coupling_eQVzz/h_MHz": {"HSE06": -4.89, "DD-PBE0": -5.01, "r²SCAN": -4.62, "PBEsol": -4.54}, "η_in_HSE06": 0.23}, {"nucleus": "²⁹Si", "count": 1, "place_Å": "1.28 1.14 -1.43", "from_the_nearest_atom_with_the_most_spin_Å": 2.23, "neighbours": "3 O at 1.59 Å and 1 P at 2.23 Å", "spin_on_each_atom": {"HSE06": 0.053, "DD-PBE0": 0.053, "r²SCAN": 0.045, "PBEsol": 0.053}, "spin_in_its_sphere_in_HSE06": {"s": 0.003, "p": 0.005, "d": 0.007}, "isotropic_a_MHz": {"HSE06": -11.2, "DD-PBE0": -11.6, "r²SCAN": -9.29, "PBEsol": -10.9}, "axial_b_MHz": {"HSE06": -2.22, "DD-PBE0": -2.33, "r²SCAN": -1.9, "PBEsol": -1.95}, "principal_values_in_HSE06_MHz": [-15.7, -9.31, -8.71], "axis_of_b_in_HSE06": "0.72 0.27 -0.64"}, {"nucleus": "²⁹Si", "count": 1, "place_Å": "-1.89 0.84 0.78", "from_the_nearest_atom_with_the_most_spin_Å": 2.21, "neighbours": "3 O at 1.58 to 1.60 Å and 1 P at 2.21 Å", "spin_on_each_atom": {"HSE06": 0.048, "DD-PBE0": 0.049, "r²SCAN": 0.041, "PBEsol": 0.049}, "spin_in_its_sphere_in_HSE06": {"s": 0.001, "p": 0.004, "d": 0.006}, "isotropic_a_MHz": {"HSE06": -5.29, "DD-PBE0": -5.62, "r²SCAN": -2.99, "PBEsol": -4.81}, "axial_b_MHz": {"HSE06": -1.98, "DD-PBE0": -2.07, "r²SCAN": -1.7, "PBEsol": -1.77}, "principal_values_in_HSE06_MHz": [-9.26, -3.48, -3.14], "axis_of_b_in_HSE06": "0.86 -0.11 -0.51"}, {"nucleus": "¹⁷O", "count": 1, "place_Å": "-1.51 1.94 1.87", "from_the_nearest_atom_with_the_most_spin_Å": 3.09, "neighbours": "2 Si at 1.59 to 1.62 Å", "spin_on_each_atom": {"HSE06": 0.037, "DD-PBE0": 0.033, "r²SCAN": 0.041, "PBEsol": 0.045}, "spin_in_its_sphere_in_HSE06": {"s": 0.001, "p": 0.028}, "isotropic_a_MHz": {"HSE06": -3.31, "DD-PBE0": -3.9, "r²SCAN": -3.9, "PBEsol": -2.42}, "core's_part_of_a_in_HSE06_MHz": 2.44, "axial_b_MHz": {"HSE06": -2.86, "DD-PBE0": -2.63, "r²SCAN": -3.19, "PBEsol": -3.25}, "principal_values_in_HSE06_MHz": [-9.03, -0.79, -0.1], "axis_of_b_in_HSE06": "0.70 -0.42 -0.58", "quadrupole_coupling_eQVzz/h_MHz": {"HSE06": -5.35, "DD-PBE0": -5.47, "r²SCAN": -5.07, "PBEsol": -5.01}, "η_in_HSE06": 0.29}, {"nucleus": "¹⁷O", "count": 1, "place_Å": "1.07 -0.05 3.07", "from_the_nearest_atom_with_the_most_spin_Å": 3.25, "neighbours": "2 Si at 1.61 to 1.62 Å", "spin_on_each_atom": {"HSE06": 0.025, "DD-PBE0": 0.024, "r²SCAN": 0.026, "PBEsol": 0.029}, "spin_in_its_sphere_in_HSE06": {"s": 0.001, "p": 0.012}, "isotropic_a_MHz": {"HSE06": -5.4, "DD-PBE0": -5.46, "r²SCAN": -6.33, "PBEsol": -5.32}, "core's_part_of_a_in_HSE06_MHz": 0.9, "axial_b_MHz": {"HSE06": -1.4, "DD-PBE0": -1.32, "r²SCAN": -1.62, "PBEsol": -1.61}, "principal_values_in_HSE06_MHz": [-8.21, -4.01, -3.97], "axis_of_b_in_HSE06": "0.41 -0.19 0.89", "quadrupole_coupling_eQVzz/h_MHz": {"HSE06": -5.34, "DD-PBE0": -5.44, "r²SCAN": -5.08, "PBEsol": -5.04}, "η_in_HSE06": 0.29}], "zero_field_splitting": {"about": "It's for H = D(Sz² − S(S+1)/3) + E(Sx² − Sy²), and has only the electrons' magnetic dipole interaction, in one spin-polarised determinant. That leaves out spin–orbit coupling, which matters beside heavier atoms, or where two spins share one atom or a diatomic. It isn't corrected for spin contamination, which can change it by tens of per cent. A D or an E under about 150 MHz can be wholly the supercell's, and where E is near D/3, D's sign means little. Unless symmetry makes it zero, a small E beside a large D is rough, and is given only as a bound. It missed its check against 8 measured centres in diamond, SiC and h-BN: HSE06's median error in D's size was 42%, with 6 too large, and PBEsol's was 23%.", "D_MHz": {"HSE06": 9853, "DD-PBE0": 10368, "r²SCAN": 9764, "PBEsol": 8574}, "axis_in_HSE06": "0.82 0.06 -0.56"}, "agreement_between_methods": {"about": "Each is against HSE06. The overlap is 1 − Σ|s − s′|/Σ(|s| + |s′|) over all atoms, and is 1 where their spins are the same. The counts and the mean are over the shells above that have a principal value of 5 MHz or more in HSE06, and the mean is of the changes' sizes, in the principal value whose axis lies nearest to that of HSE06's largest.", "DD-PBE0": {"overlap_of_the_atoms'_spins": 0.98, "shells_with_the_same_sign_of_a": "8 of 8", "same_strongest_shell": true, "mean_change_in_the_largest_principal_value_percent": 3}, "r²SCAN": {"overlap_of_the_atoms'_spins": 0.98, "shells_with_the_same_sign_of_a": "8 of 8", "same_strongest_shell": true, "mean_change_in_the_largest_principal_value_percent": 17}, "PBEsol": {"overlap_of_the_atoms'_spins": 0.95, "shells_with_the_same_sign_of_a": "8 of 8", "same_strongest_shell": true, "mean_change_in_the_largest_principal_value_percent": 4}}, "host_crystal": {"space_group": "P3_221", "primitive_cell_Å": ["4.9192 0.0000 0.0000", "-2.4596 4.2602 0.0000", "0.0000 0.0000 5.4160"], "supercell_matrix": [[-2, 1, 0], [-2, -3, 0], [2, 1, 2]], "nearest_image_Å": 13}, "run_times": ["a rough start in PBEsol or PBEsol+U, an HSE06 relaxation, and the couplings in HSE06 and then in the three other methods, in VASP (144 atoms): 5,142 s on 16 vCPUs (AMD EPYC).", "a rough start in PBEsol or PBEsol+U and an HSE06 relaxation of the other state, in VASP (144 atoms): 3,113 s on 16 vCPUs (AMD EPYC)."]}